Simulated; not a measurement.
{"formula": "YHSe", "space_group": "P-6m2", "property": "Seebeck coefficient against doping and temperature", "of": {"carriers": "electrons"}, "method": {"name": "Boltzmann equation at a constant relaxation time, on r²SCAN's bands with spin–orbit coupling", "program": "The DFT code and BoltzTraP2 26.3.1", "known_error": "In our only tests with gaps over 1 eV in r²SCAN, on three oxides and TiCoSb, whose gaps reach 2.2 eV, it fell short of all 14 measured coefficients, typically by a third."}, "notes": ["BoltzTraP2 interpolated the bands from 114 k-points that symmetry leaves distinct, and misses further points near the edges by about 1 meV.", "Each mass is that of one parabolic band with as many electrons and the same conductivity or Seebeck coefficient.", "The values without an axis are for grains of all orientations side by side.", "While one sign of carrier conducts, the coefficient depends on how the relaxation time changes with energy, and not on its length. The second set of values has scattering in proportion to the density of states, which in doped crystals missed measurements by more, nearly always falling short, and sometimes had the wrong sign.", "Doping only moves the Fermi level in the static crystal's bands, which is crude at 10²¹ per cm³. Phonon drag and polarons are left out, and whether the crystal can be so doped or so heated isn't calculated.", "The remaining notes are on the crystal's structure and ground state.", "The gap in r²SCAN is typically 20 to 30% too narrow, by our tests."], "caution": "Some of these results are doubtful; see the notes after them.", "values": {"net_doping_per_cm3": [1e+18, 1e+19, 1e+20, 1e+21], "seebeck_coefficient_microvolt_per_K": {"300 K": [-340, -157, -55, null], "600 K": [-441, -250, -121, -92], "900 K": [-535, -343, -196, -136]}, "seebeck_coefficient_with_scattering_by_density_of_states_microvolt_per_K": {"300 K": [-290, -118, 14, null], "600 K": [-376, -186, -19, 8], "900 K": [-432, -237, -61, 11]}, "seebeck_coefficient_by_axis_microvolt_per_K": {"a": {"300 K": [-339, -157, -55, null], "600 K": [-440, -250, -120, -84], "900 K": [-532, -340, -192, -126]}, "c": {"300 K": [-341, -158, -54, null], "600 K": [-442, -252, -124, -124], "900 K": [-547, -356, -216, -175]}}, "conductivity_over_relaxation_time_1e18_per_ohm_m_s": {"300 K": [0.1, 1.0, 9.0, null], "600 K": [0.096, 0.95, 8.2, 50], "900 K": [0.083, 0.82, 7.1, 47]}, "conductivity_over_relaxation_time_by_axis_1e18_per_ohm_m_s": {"a": {"300 K": [0.13, 1.3, 11, null], "600 K": [0.12, 1.2, 10, 61], "900 K": [0.1, 1.0, 8.9, 56]}, "c": {"300 K": [0.048, 0.48, 4.4, null], "600 K": [0.047, 0.46, 4.0, 29], "900 K": [0.042, 0.41, 3.7, 29]}}, "fermi_level_above_the_conduction_band_bottom_eV": {"300 K": [-0.03, 0.04, 0.23, null], "600 K": [-0.13, 0.0, 0.2, 0.47], "900 K": [-0.26, -0.07, 0.15, 0.43]}, "conductivity_mass_in_electron_masses": {"300 K": [0.28, 0.28, 0.31, null], "600 K": [0.29, 0.3, 0.34, 0.56], "900 K": [0.34, 0.34, 0.39, 0.59]}, "seebeck_mass_in_electron_masses": {"300 K": [0.3, 0.3, 0.4, null], "600 K": [0.33, 0.34, 0.49, 1.6], "900 K": [0.46, 0.48, 0.66, 1.8]}, "highest_power_factor_over_relaxation_time_1e10_W_per_m_K2_s": {"300 K": 8.3, "600 K": 42, "900 K": 87}, "doping_at_that_power_factor_per_cm3": {"300 K": 1e+21, "600 K": 1e+21, "900 K": 1e+21}, "seebeck_coefficient_at_that_power_factor_microvolt_per_K": {"300 K": -41, "600 K": -92, "900 K": -136}, "with_a_coefficient_of_at_least_100_microvolt_per_K": {"highest_power_factor_over_relaxation_time_1e10_W_per_m_K2_s": {"300 K": 2.5, "600 K": 24}, "doping_at_that_power_factor_per_cm3": {"300 K": 2e+19, "600 K": 4e+20}, "seebeck_coefficient_at_that_power_factor_microvolt_per_K": {"300 K": -127, "600 K": -100}}, "gap_of_these_bands_eV": 2.06}, "structure": {"cell": {"a": 3.839, "c": 3.919}, "sites": [["Y", "1a", 0, 0, 0], ["H", "1c", "1/3", "2/3", 0], ["Se", "1f", "2/3", "1/3", 0.5]], "relaxed_in": "r²SCAN", "starting_structure": "a calculated one from the Materials Project"}, "ground_state": {"method": "r²SCAN", "program": "dft", "energy_above_hull_meV_per_atom": 0, "magnetic_order": "none"}, "notes_on_the_results": {"notes": ["The bands have a gap of 2.06 eV, against a gap of 2.07 eV without spin–orbit coupling.", "Within 0.3 eV of their bottom, the conduction bands have minima at Γ (one valley) and at A (one valley, 0.24 eV higher). Valleys with a barrier of under 15 meV between them count as one.", "A null Seebeck coefficient at one doping is where the Fermi level would lie over 0.5 eV beyond the gap, which wasn't calculated.", "The highest power factor is sought among the dopings of 10¹⁷ to 10²¹ per cm³ that give the coefficient the carriers' own sign, and leave the Fermi level within 0.5 eV of the gap. At 300, 600 and 900 K it is still rising at one of those limits. At 300 and 600 K its coefficient is under 100 μV/K in size, so the carriers' own conduction of heat would leave a poor thermoelectric.", "The remaining notes are on the crystal's structure and ground state.", "An estimate puts this formula's other structure higher. It rests on a stored DFT result in the DFT code's r²SCAN+rVV10, shifted by a fit to the scale of the DFT code's r²SCAN. Only the shift depends on a structure that a learned potential relaxed."]}, "run_times": {"this_property": ["r²SCAN+SOC single point with band energies, 3 runs (3 atoms, 6×6×6 k-mesh): from 7 s (bands at 40 k-points) to 8 s (bands at 84 k-points) on 4 vCPUs (AMD EPYC), summing to 22 s.", "BoltzTraP2, band interpolation and Boltzmann transport (3 atoms, 12 bands, 114 irreducible k-points): 9 s on 4 vCPUs (AMD EPYC).", "BoltzTraP2, band interpolation and search for valleys (3 atoms, 12 bands, 114 irreducible k-points): 5 s on 4 vCPUs (AMD EPYC).", "Together these used 2.4 vCPU-minutes."]}}